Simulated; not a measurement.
{"formula": "Cd2OSe", "space_group": "Pnma", "property": "band gap", "method": {"name": "HSE06, without phonons or spin–orbit coupling, but for the values that name the coupling", "program": "dft", "known_error": "In our tests on 27 semiconductors to which it gave under 1 eV, HSE06 missed the measured gap by 0.2 eV on average."}, "notes": ["The change that spin–orbit coupling makes to the gap is from HSE06 made self-consistent with it."], "caution": "The crystal's structure or ground state is in some doubt; see the notes after the results.", "structure": {"cell": {"a": 6.108, "b": 3.805, "c": 13.996}, "sites": [["Cd", "4c", 0.1328, 0.25, 0.1899], ["Cd", "4c", 0.2915, 0.25, 0.9127], ["O", "4c", 0.2764, 0.25, 0.3299], ["Se", "4c", 0.2359, 0.25, 0.5706]], "relaxed_in": "r²SCAN", "starting_structure": "a calculated one from the Open Quantum Materials Database"}, "values": {"band_gap_eV": 0.41, "gap_type": "direct", "valence_top_at": "Γ", "conduction_bottom_at": "Γ", "least_direct_gap_eV": 0.41, "band_gap_with_spin_orbit_eV": 0.41, "least_direct_gap_with_spin_orbit_eV": 0.41}, "ground_state": {"method": "r²SCAN", "program": "dft", "energy_above_hull_meV_per_atom": 115, "band_gap_eV": 0.0, "magnetic_order": "none"}, "notes_on_the_results": {"notes": ["The remaining notes are on the crystal's structure and ground state.", "Another structure of this formula, one from Alexandria in space group I-42d, lies 31 meV per atom below the crystal.", "The ground state's bands, in r²SCAN, touch or overlap only slightly, and that functional can close a real gap."]}, "run_times": {"this_property": ["HSE06 single point with band energies, 6 runs (16 atoms): from 18 s (18 k-points, bands at 5 k-points) to 53 s (64 k-points, bands at 4 k-points) on 16 vCPUs (AMD EPYC), summing to 3.4 min.", "r²SCAN+SOC single point with band energies (16 atoms, 84 k-points, with a search for the band edges over many further k-points): 29 s on 16 vCPUs (AMD EPYC).", "HSE06+SOC single point with band energies, 2 runs (16 atoms, 30 k-points): 3.8 min (bands at 1 k-point) and 6.0 min (bands at 5 k-points) on 16 vCPUs (AMD EPYC).", "Together these used 3.6 vCPU-hours."]}}